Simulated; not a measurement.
{"formula": "Li10Se4S", "space_group": "R-3m", "property": "spin–orbit splittings at the band edges", "method": {"name": "r²SCAN with spin–orbit coupling", "program": "dft", "known_error": "In our tests on 11 semiconductors with no atom heavier than tellurium, r²SCAN's split-off energies were typically 5% under the measured ones (in Carrier and Wei, arXiv:cond-mat/0403409), while its gaps are usually too narrow, and its spin splittings have had only one test against measurement (Sakano et al., arXiv:1205.3005)."}, "notes": ["The bands, and so the gap, were made self-consistent with spin–orbit coupling, with no atom moved.", "The crystal has an inversion, which with time reversal keeps every level twofold, so no band's spins are split.", "Coordinates of k are in the reciprocal axes of the conventional cell.", "The remaining notes are on the crystal's structure and ground state.", "The gap in r²SCAN is typically 20 to 30% too narrow, by our tests."], "structure": {"cell": {"a": 4.192, "c": 51.313}, "sites": [["Li", "6c", 0, 0, 0.0479], ["Li", "6c", 0, 0, 0.1499], ["Li", "6c", 0, 0, 0.2511], ["Li", "6c", 0, 0, 0.3484], ["Li", "6c", 0, 0, 0.4492], ["Se", "6c", 0, 0, 0.2005], ["Se", "6c", 0, 0, 0.3986], ["S", "3a", 0, 0, 0]], "relaxed_in": "r²SCAN", "starting_structure": "a calculated one from the Alexandria database"}, "values": {"r²SCAN_gap_without_the_coupling_eV": 3.47, "r²SCAN_gap_with_the_coupling_eV": 3.34, "valence_top_at": "Γ", "conduction_bottom_at": "zone-boundary point k = (0, 0.5, 1)", "valence_spin_splitting_meV": 0, "valence_spin_splitting_coefficient_α_eV_Å": 0, "conduction_spin_splitting_meV": 0, "conduction_spin_splitting_coefficient_α_eV_Å": 0}, "ground_state": {"method": "r²SCAN", "program": "dft", "energy_above_hull_meV_per_atom": 4, "magnetic_order": "none"}, "notes_on_the_results": {"notes": ["Without the coupling, neither edge is a threefold level that lies clear of the other bands, so no split-off energy is given."]}, "run_times": {"this_property": ["r²SCAN+SOC single point with band energies (15 atoms, 49 k-points, with a search for the band edges over many further k-points): 13 s on 16 vCPUs (Intel Xeon)."]}}